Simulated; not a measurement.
{"subject": "Segregation of B in place of Si to the coincidence interface of tetragonal MoSi2(110) with Si-terminated 3C-SiC(111)", "series": ["Guests in place of Si at the coincidence interface of tetragonal MoSi2(110) with Si-terminated 3C-SiC(111), in which the guest changes", "B in place of Si at the interfaces of MoSi2 (C11b), in which the other material or the faces that meet changes"], "method": "Plane-wave PAW r²SCAN, at a cutoff of 450 eV, with no spin–orbit coupling, zero-point energy or entropy. The periodic cell has 144 sites and one guest for every 0.71 nm² of the interface, 9.0 Å from its images. Its size is fixed, and its second interface, whose atoms are held, is 13.5 Å away across the MoSi2. The learned potential PET-MAD proposed forms at the interface from 73 starts. r²SCAN relaxed 7 of those forms, mostly the likeliest to be lowest. The perfect crystal, in a cell of 81 sites, was searched likewise. Throughout, the perfect crystal included, the guest replaces one Si atom. It may prefer another sort of site, which isn't compared here. A guest beside a vacancy wasn't tried, and a large one may lie lower there. Nor was it tried on the sites of the SiC or inside that, where it may lie lower. Relaxations ran to 0.015 eV/Å, looser than the program's default, on 6 k-points with a Gaussian smearing of 0.25 eV. Each energy is a single point on 35 k-points, at a smearing of 0.15 eV, with a search for lower electronic states, extrapolated to no smearing. In those the program solves a few k-points and interpolates to the rest, which isn't its default, and the search's trials take a coarser mesh. The other cells' meshes are about as dense. The other methods are such single points on r²SCAN's lowest structures, scaled to their own volume of MoSi2: PBEsol (390 eV, lengths × 0.9978) and RPBE (390 eV, lengths × 1.0101). Neighbours are an element's atoms up to 1.25 times as far as its nearest. A Bader charge is left out where the program warned that the basins are ill-defined. A segregation energy is a form's energy less that of the guest's lowest form in the perfect crystal, so a negative one means that the interface binds it. The perfect crystal's lowest form was also relaxed in r²SCAN in a cell of 432 sites. That changes its lowest energy by -0.05 eV in r²SCAN, -0.03 eV in PBEsol and -0.04 eV in RPBE, and the segregation energies count from there. Whether the guest would dissolve or precipitate isn't tested.", "known_errors": "In our tests on 6 cases at interfaces, twice the area moved the lowest segregation energy by 0.04 eV on average (8% of the mean size, and at most 0.11 eV), and the change in the work of separation by 0.07 eV on average (8% of the mean size, and at most 0.18 eV). Harder searches on other potentials found a form over 0.05 eV lower, in the bulk or at the interface, in none of 20 random cases, and on the faces in 4 of 20. None of those tests had a compound wire or SiO2. In MoSi2 and WSi2 a defect's energy can converge slowly with the cell's size. So a weak binding's sign may differ at a lower coverage. ", "lab_check": "Too few measurements could be compared to pass or fail our segregation energies at interfaces. Against the only one, a loosely measured enthalpy at Al's interface with Al₂O₃, r²SCAN bound the guest too weakly, by 57% of the measured size.", "clean_interface": {"method": "r²SCAN", "surface_cells_of_wire_and_partner": [4, 9], "angle_between_their_shortest_lattice_vectors_deg": 0.1, "wire_strain_percent": 0, "partner_principal_strains_percent": [-2.0, -2.3], "wire_thickness_A": 13.5, "partner_thickness_A": 10.5, "wire_atoms_in_a_full_layer": 12, "wire_atoms_added_at_the_interface": 0, "wires_outer_layers": [{"atoms": 12, "spacing_from_the_partners_first_layer_A": 2.42}], "pairs_across_the_interface": {"Mo-C": {"shortest_A": 3.04}, "Mo-Si": {"shortest_A": 2.52, "within_3.18_A": {"pairs_per_nm2": 9.9, "mean_A": 2.78}}, "Si-C": {"shortest_A": 3.09}, "Si-Si": {"shortest_A": 2.34, "within_2.66_A": {"pairs_per_nm2": 2.8, "mean_A": 2.4}}}, "work_of_separation_J_m2": 3.28, "work_of_parting_one_layer_within_the_wire_J_m2": 4.05, "found_by": "learned potentials' searches over translations and the number of the wire's formula units, with the lowest forms relaxed in r²SCAN. The orientation and termination were chosen, and the interface was kept sharp."}, "in_the_perfect_crystal": [{"form": "in place of Si", "r²SCAN": {"site_without_the_guest": {"neighbours": "9 Si at a mean 2.88 Å and 5 Mo at a mean 2.60 Å", "Voronoi_volume_A3": 13.4}, "guest_to_neighbours_A": {"Si": [2.38, 2.61, 2.61, 2.61, 2.62], "Mo": [2.51, 2.51, 2.51, 2.51, 2.77]}, "guest_Voronoi_volume_A3": 12.7, "largest_move_of_the_host_A": 0.09, "guest_Bader_charge_e": -0.56}}], "at_the_interface": [{"form": "off its site, 2.2 Å from the plane, with one Si site left empty 1.6 Å away", "such_places_per_nm2": 1.41, "r²SCAN": {"site_without_the_guest": {"neighbours": "7 Si at a mean 2.74 Å, 4 Mo at a mean 2.61 Å and 1 C at a mean 3.15 Å", "Voronoi_volume_A3": 14.1}, "guest_off_that_site_A": 1.61, "guest_to_neighbours_A": {"Si": [1.98, 1.99, 2.04], "Mo": [2.41, 2.46, 2.49, 2.68]}, "guest_Voronoi_volume_A3": 12.4, "largest_move_of_the_host_A": 0.28, "segregation_energy_eV": -0.51}}, {"form": "in place of Si, 1.0 Å from the plane", "such_places_per_nm2": 1.41, "r²SCAN": {"site_without_the_guest": {"neighbours": "8 Si at a mean 2.83 Å, 4 Mo at a mean 2.60 Å and 3 C at a mean 3.67 Å", "Voronoi_volume_A3": 14.3}, "guest_off_that_site_A": 0.83, "guest_to_neighbours_A": {"Si": [1.97, 2.18], "Mo": [2.28, 2.31, 2.53]}, "guest_Voronoi_volume_A3": 13.5, "largest_move_of_the_host_A": 0.22, "guest_Bader_charge_e": -1.29, "segregation_energy_eV": -0.03}}, {"form": "in place of Si, 0.8 Å from the plane", "such_places_per_nm2": 1.41, "r²SCAN": {"site_without_the_guest": {"neighbours": "5 Si at a mean 2.60 Å and 4 Mo at a mean 2.66 Å", "Voronoi_volume_A3": 14.3}, "guest_off_that_site_A": 0.62, "guest_to_neighbours_A": {"Si": [2.02, 2.08], "Mo": [2.36, 2.37]}, "guest_Voronoi_volume_A3": 13.6, "largest_move_of_the_host_A": 0.12, "guest_Bader_charge_e": -1.21, "segregation_energy_eV": 0.09}}, {"form": "in place of Si, 1.1 Å from the plane", "such_places_per_nm2": 1.41, "r²SCAN": {"site_without_the_guest": {"neighbours": "5 Si at a mean 2.61 Å and 4 Mo at a mean 2.61 Å", "Voronoi_volume_A3": 14.3}, "guest_to_neighbours_A": {"Si": [2.21, 2.4, 2.55, 2.66], "Mo": [2.4, 2.63, 2.64, 2.65]}, "guest_Voronoi_volume_A3": 13.1, "largest_move_of_the_host_A": 0.2, "guest_Bader_charge_e": -0.76, "segregation_energy_eV": 0.14}}, {"form": "in place of Si, 3.5 Å from the plane (the tightest site)", "such_places_per_nm2": 1.41, "r²SCAN": {"site_without_the_guest": {"neighbours": "5 Mo at a mean 2.58 Å and 8 Si at a mean 2.82 Å", "Voronoi_volume_A3": 13.1}, "guest_to_neighbours_A": {"Mo": [2.35, 2.53, 2.53, 2.55, 2.74], "Si": [2.42, 2.49, 2.55, 2.59, 2.6]}, "guest_Voronoi_volume_A3": 12.2, "largest_move_of_the_host_A": 0.18, "guest_Bader_charge_e": -0.58, "segregation_energy_eV": 0.15}}, {"form": "in place of Si, 3.5 Å from the plane", "such_places_per_nm2": 1.41, "r²SCAN": {"site_without_the_guest": {"neighbours": "5 Si at a mean 2.60 Å and 5 Mo at a mean 2.61 Å", "Voronoi_volume_A3": 13.3}, "guest_to_neighbours_A": {"Si": [2.34, 2.38, 2.64, 2.64, 2.7], "Mo": [2.4, 2.48, 2.53, 2.55, 2.84]}, "guest_Voronoi_volume_A3": 12.3, "largest_move_of_the_host_A": 0.25, "guest_Bader_charge_e": -0.61, "segregation_energy_eV": 0.19}}, {"form": "in place of Si, 2.2 Å from the plane (the roomiest site)", "such_places_per_nm2": 1.41, "r²SCAN": {"site_without_the_guest": {"neighbours": "4 Mo at a mean 2.63 Å, 7 Si at a mean 2.77 Å and 3 C at a mean 3.53 Å", "Voronoi_volume_A3": 14.4}, "guest_off_that_site_A": 1.49, "guest_to_neighbours_A": {"Si": [2.0, 2.0, 2.05], "Mo": [2.38, 2.4, 2.4, 2.79]}, "guest_Voronoi_volume_A3": 12.2, "largest_move_of_the_host_A": 0.35, "guest_Bader_charge_e": -1.72, "segregation_energy_eV": 0.22}}], "lowest_form": {"segregation_energy_eV": {"r²SCAN": -0.51, "PBEsol": 0.01, "RPBE": -0.28}, "agreement": "In r²SCAN and RPBE the interface binds the guest. In PBEsol the value is within 0.05 eV of zero. They span 0.52 eV, or 102% of the largest."}, "cohesion": {"method": "The cell is parted between its two materials by 13 Å of vacuum, with a dipole correction, and relaxed. The change in the work of separation is the guest's energy on the faces less that in its lowest form at the interface (Rice and Wang's measure), so a positive one strengthens it and a negative one embrittles it. This is ideal brittle parting, with no plasticity, and it matters only as far as the guest gathers there. r²SCAN relaxed 3 of the potential's forms on the faces. The two materials stay joined at the cell's second interface.", "lab_check": "This sort missed its lab check, of the sign of a guest's effect on adhesion. With the guest in the lowest form that counted on either face, r²SCAN (in some cases r²SCAN+rVV10) had the right sign in 12 of 13 cases where it lowers a measured adhesion, and in 6 of 11 where it raises one (3 of 11 before we found values on oxides' faces unsound, and stopped counting them). With the guest kept on the wire's face those were 9 of 13 and 9 of 11. Most of the measurements are loose, and a bare face can be far more reactive than a real one.", "doubts": ["Some of these results are doubtful; see the notes after them."], "with_the_guest_on_the_face_of_the_wire": {"form": "1.0 Å beneath the outermost plane of the face of MoSi2, with one Si site left empty 1.6 Å away", "r²SCAN": {"site_without_the_guest": {"neighbours": "4 Si at a mean 2.61 Å and 4 Mo at a mean 2.61 Å"}, "guest_off_that_site_A": 1.57, "guest_to_neighbours_A": {"Si": [2.0, 2.02, 2.03], "Mo": [2.32, 2.39, 2.52, 2.64]}, "guest_Voronoi_volume_A3": 13.0, "largest_move_of_the_host_A": 0.37, "guest_Bader_charge_e": -1.72, "change_in_work_function_eV": 0.18, "segregation_energy_eV": -0.36}, "change_in_work_of_separation_eV_per_guest": {"r²SCAN": 0.15, "PBEsol": -0.08, "RPBE": 0.01}, "at_this_coverage": {"r²SCAN": {"J_m2": 0.03, "percent_of_the_clean_work": 1.0}}, "agreement": "The methods disagree on the sign. In PBEsol it lowers the work of this parting, which may not be the easiest. In r²SCAN it raises the work of this parting, which may not be the easiest. In RPBE the value is within 0.05 eV of zero. They span 0.23 eV, or 153% of the largest."}, "with_the_guest_on_the_face_of_the_other_material": "No form there counted, so there's no value, though that parting may be the easier one.", "notes_on_the_results": {"doubts": ["In r²SCAN, PBEsol and RPBE, on the faces, the cell without the guest is magnetic, and the guest can change its moments."]}}, "structure": {"about": "The lowest form at the interface, relaxed in r²SCAN, in Å, from the guest outwards. The interface is normal to z.", "cell": [[9.035, 0.0, 0.0], [4.496, 7.837, 0.0], [-0.496, 0.055, 24.047]], "atoms": "B 0.00 0.00 0.00; Si -1.26 0.65 -1.38; Si -0.07 -1.51 1.30; Si 1.21 -0.87 -1.40; Mo 2.25 -0.19 0.85; Mo -2.29 -0.20 0.87; Mo 1.09 1.82 -1.30; Mo -1.13 -2.08 -1.27; Si 2.12 2.43 0.98; Si -2.25 2.46 0.93; Si -1.16 3.15 -1.29; Si 3.36 0.52 -1.27; Si 0.00 -0.96 3.51; Si 2.28 -2.76 1.01; Si -3.41 -0.78 -1.29; Si -2.31 -2.77 1.04; Si -0.01 1.21 -3.57; Si 1.08 -3.43 -1.21; Si -0.04 -1.42 -3.55; Mo -0.03 3.85 0.83; C -0.01 0.84 3.96; Si -1.55 1.68 3.37; Si 1.53 1.73 3.38; Mo 2.23 -0.11 -3.56; Mo -2.29 -0.10 -3.54; Si 2.97 -0.89 3.34; Si -2.96 -0.88 3.35; Si 4.48 1.10 1.04; C 1.52 -1.80 4.11; C -1.52 -1.78 4.14; Si 3.35 3.17 -1.24; Si 2.22 2.50 -3.52; Si -4.54 -1.46 0.88; Si -2.31 2.51 -3.56; Si -3.39 -3.41 -1.29; Si -2.26 -2.71 -3.52; Si 2.25 -2.73 -3.56; C 3.00 0.85 4.06; Si -1.47 -3.51 3.46; Si 1.46 -3.53 3.45; C -3.03 0.84 4.09; Mo -0.03 3.81 -3.55; C -1.54 3.43 4.01; C 1.50 3.46 4.06; Si 4.50 1.21 -3.56; Si -4.55 -1.42 -3.56; Si 4.52 1.74 3.47; Mo 4.50 3.74 1.11; Si -1.16 0.57 -5.82; Si -0.02 0.81 5.91; Si 1.13 -0.72 -5.82; Mo 5.59 1.84 -1.26; Mo 1.10 1.88 -5.80; Mo -5.67 -2.11 -1.34; Mo -1.15 -2.04 -5.77; C -4.52 -1.76 3.96; Si 1.50 -1.82 5.97; Si -1.52 -1.81 5.99; Si -4.52 -3.52 3.32; Si 3.00 0.82 5.95; C 1.48 -0.07 6.56; Si -3.03 0.81 5.97; Si -1.15 3.19 -5.83; Si 3.36 0.57 -5.82; C -1.52 -0.06 6.60; Si -3.40 -0.73 -5.83; Si 1.10 -3.35 -5.81; Mo 4.48 3.81 -3.53; Si -1.54 3.41 5.91; Mo 3.37 -2.04 -5.80; C -0.03 2.55 6.55; Si 1.49 3.43 5.95; C 4.49 3.44 4.17; C -0.01 -2.67 6.64; Si 3.37 3.19 -5.81; Si -3.42 -3.36 -5.81; Si -4.52 -1.80 5.90; C 2.98 2.55 6.61; C -3.02 2.55 6.60; C -3.03 -2.68 6.60; C -4.53 -0.07 6.58; Si -0.02 -1.36 -8.02; Si -0.01 1.27 -8.11; Si 4.49 3.42 6.03; Mo 5.62 1.88 -5.80; Mo 2.24 -0.05 -8.03; Mo -2.28 -0.05 -8.03; Si 1.47 -0.09 8.45; Si -1.53 -0.10 8.50; Si 2.22 2.53 -8.07; Si -2.27 -2.66 -8.02; Si -0.03 2.52 8.44; Si -2.30 2.55 -8.14; Si 2.26 -2.67 -8.11; Mo -0.04 3.86 -8.06; Si -0.03 -2.70 8.52; C -0.02 -0.96 9.15; C -6.02 -2.69 6.56; C 1.47 1.64 9.06; Si 2.98 2.52 8.49; Si -3.03 2.53 8.48; C -1.53 1.64 9.10; Si -4.57 -1.36 -8.08; Si 4.51 1.27 -8.14; Si -3.03 -2.70 8.50; C 2.98 -0.97 9.05; Si -4.54 -0.09 8.47; C -3.05 -0.96 9.16; C 1.49 -3.57 9.10; C -1.53 -3.59 9.17; Mo 4.49 3.87 -8.03; C 4.50 1.65 9.11; Si 1.13 -0.67 -10.22; Mo -1.13 -1.97 -10.15; Si -1.19 0.59 -10.39; Mo 1.12 1.92 -10.34; Si -6.03 -2.71 8.45; C -4.54 -3.58 9.10; Si -3.43 -0.71 -10.24; Si 1.07 -3.30 -10.38; Mo 3.37 -1.96 -10.34; Si -0.04 -0.99 11.07; Si 1.46 1.62 10.93; Si -1.13 3.26 -10.61; Si -1.52 1.62 10.97; Si 3.40 0.65 -10.68; Si 3.32 3.23 -10.24; Si -3.37 -3.27 -10.26; Si 2.97 -1.00 10.93; Si -3.05 -1.00 11.09; Si 1.50 -3.59 10.98; C -0.01 0.78 11.65; Si -1.54 -3.61 11.10; C 2.99 0.76 11.48; C 1.52 -1.85 11.65; Mo 5.63 1.94 -10.30; C -1.55 -1.87 11.65; Si 4.51 1.64 11.00; C -1.56 3.35 11.55; C -3.02 0.78 11.72; C 1.41 3.31 11.66; Si -4.55 -3.61 10.98; C -4.62 -1.88 11.66; C 4.51 3.37 11.73"}, "run_times": ["relaxations with the learned potential PET-MAD, which propose the guest's sites, 3 runs (81 to 144 atoms): 52 to 348 s each on 16 vCPUs (AMD EPYC, Intel Xeon).", "r²SCAN relaxation, 18 runs (81 to 144 atoms): 65 to 1,928 s each on 8 vCPUs (AMD EPYC, Intel Xeon).", "r²SCAN single point, with a search for lower electronic states, in the DFT code, 4 runs (81 atoms): 231 to 309 s each on 8 vCPUs (AMD EPYC).", "PBEsol stresses of the perfect crystal, for its lattice, in the DFT code (3 atoms): 20 s on 16 vCPUs (AMD EPYC).", "PBEsol single point, with a search for lower electronic states, in the DFT code, 4 runs (81 atoms): 78 to 389 s each on 8 vCPUs (AMD EPYC, Intel Xeon).", "RPBE stresses of the perfect crystal, for its lattice, in the DFT code (3 atoms): 19 s on 16 vCPUs (AMD EPYC).", "RPBE single point, with a search for lower electronic states, in the DFT code, 4 runs (81 atoms): 85 to 286 s each on 8 vCPUs (AMD EPYC, Intel Xeon).", "r²SCAN single point, with a search for lower electronic states, in the DFT code, 8 runs (144 atoms): 249 to 2,775 s each on 16 vCPUs (AMD EPYC, Intel Xeon).", "PBEsol single point, with a search for lower electronic states, in the DFT code, 4 runs (144 to 432 atoms): 19 to 46 s each on one H100.", "PBEsol single point, with a search for lower electronic states, in the DFT code (144 atoms): 190 s on 16 vCPUs (AMD EPYC).", "RPBE single point, with a search for lower electronic states, in the DFT code, 4 runs (144 to 432 atoms): 19 to 56 s each on one H100.", "RPBE single point, with a search for lower electronic states, in the DFT code (144 atoms): 171 s on 16 vCPUs (AMD EPYC).", "r²SCAN single point, with a search for lower electronic states, in the DFT code (144 atoms): 88 s on one H200.", "r²SCAN single point, with a search for lower electronic states, in the DFT code, 3 runs (144 to 432 atoms): 49 to 110 s each on one H100.", "PBEsol single point, with a search for lower electronic states, in the DFT code (144 atoms): 44 s on one H200.", "RPBE single point, with a search for lower electronic states, in the DFT code (144 atoms): 50 s on one H200.", "rev-vdW-DF2 stresses of the perfect crystal, for its lattice, in the DFT code (3 atoms): 36 s on 16 vCPUs (Intel Xeon).", "rev-vdW-DF2 single point, with a search for lower electronic states, in the DFT code, 2 runs (81 atoms): 101 to 112 s each on 8 vCPUs (AMD EPYC).", "r²SCAN relaxation (432 atoms): 19 s on one H100.", "rev-vdW-DF2 single point, with a search for lower electronic states, in the DFT code, 2 runs (432 atoms): 21 to 34 s each on one H100."]}